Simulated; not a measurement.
{"formula": "BiOCl", "space_group": "P4/nmm", "property": "point defect", "of": {"defect": "Bi vacancy"}, "method": {"name": "HSE06 supercell at one k-point, with the atoms held where r²SCAN+rVV10 left them after a search in PBEsol, and corrected for its size", "program": "VASP 6.6.1, with our DFT code for the band gap and the permittivities, and pydefect 0.10.1 for the correction"}, "notes": ["Charges from +3 to −3 were calculated, in a supercell of 48 atoms whose images lie 10.7 Å apart. There, at one mean-value k-point, away from Γ, VASP relaxed 55 defect structures with PBEsol, and then, with r²SCAN+rVV10, the best at each charge that the defect held. A relaxation stops, often at its first step in the second functional, once it is predicted to gain under 4 meV more in the first or 8 meV in the second, and that gain is counted. One that runs out of steps may have up to 50 meV left. The size correction (after Kumagai and Oba) uses a static permittivity of 12 to 59 by axis.", "In such a compound of Bi, HSE06's gap may be too wide as well as too narrow, and the levels' depths err with it.", "The remaining notes are on the crystal's structure and ground state.", "Without spin–orbit coupling, a wide gap in r²SCAN+rVV10 of an oxide of Bi is typically within about 10% of the measured edge of absorption.", "With spin–orbit coupling a gap in r²SCAN+rVV10 is usually too narrow, so it needn't be nearer the real one than the gap without."], "caution": "Some of these results are doubtful; see the notes after them.", "structure": {"origin_choice": 2, "cell": {"a": 3.887, "c": 7.377}, "sites": [["Bi", "2c", 0.25, 0.25, 0.17], ["O", "2a", 0.75, 0.25, 0], ["Cl", "2c", 0.25, 0.25, 0.6492]], "relaxed_in": "r²SCAN+rVV10", "starting_structure": "a measured one from the Crystallography Open Database"}, "values": {"host_band_gap_eV": 3.58, "stable_charges": [3, 1, -3], "further_charges_may_be_stable": true, "transition_levels": [{"charges": "+3/+1", "above_valence_band_eV": 0.2, "below_conduction_band_eV": 3.38}, {"charges": "+1/-3", "above_valence_band_eV": 1.23, "below_conduction_band_eV": 2.35}]}, "ground_state": {"method": "r²SCAN+rVV10", "program": "our DFT code", "energy_above_hull_meV_per_atom": 0, "magnetic_order": "none"}, "notes_on_the_results": {"notes": ["VASP then ran HSE06 on six of the defect's structures and on the perfect cell, with the atoms held. Those are the states that were stable in r²SCAN or might become so. The valence-band top is the perfect cell's highest level, moved by r²SCAN's step from its k-point to the true top, and the gap of 3.6 eV is HSE06's by our DFT code. These values leave out spin–orbit coupling, which narrows the ground state's gap by 0.33 eV.", "A hybrid can put a charge's structures and spins in another order than r²SCAN+rVV10 does, and tends to favour bonds between anions. So any other one that r²SCAN+rVV10 had relaxed was to be repeated too, if by r²SCAN+rVV10's differences of energy it would come within 0.2 eV of being stable in HSE06, within 0.5 eV at a charge that HSE06 hadn't yet run, or within 0.8 eV where it has more such bonds than r²SCAN+rVV10's choice. That added three runs, at a charge of +3. By those, the charge of +3 comes out stable too. Two further states at a charge of +2 were left out, since r²SCAN+rVV10 holds their carriers only loosely. One of them is probably stable all the same.", "As the Fermi level rises through the gap, the defect's charge seems to go from +3 to +1, then −3. (+3/+1) lies 0.20 eV above the valence-band top and 3.38 eV below the conduction-band bottom. It takes more than one electron at once, and there the charge +2 lies at most 0.20 eV higher (which is what a free hole adds to the charge of +1), so the size of any negative U isn't known. (+1/−3) lies 1.23 eV above the valence-band top and 2.35 eV below the conduction-band bottom. It takes more than one electron at once (negative U), and there the charge 0 lies 0.70 eV higher, −1 lies 0.33 eV higher and −2 lies 0.63 eV higher.", "Counting from the valence-band top, the study from r²SCAN+rVV10's energies, in the same gap, has (+1/−3) at 1.09 eV.", "At a charge of −3, its 4 nearest O (at first 2.31 Å away) move about 0.15 Å outwards. At a charge of +1, one Cl atom nearby moves 2.6 Å, into the empty site, and then has 2 O at 1.62 Å. At a charge of +3, one Cl atom nearby moves 3.4 Å, into the empty site, and then has 3 O at 1.59 to 1.73 Å.", "At a charge of +1, HSE06 leaves a force of 1.2 eV/Å, net of any in the perfect cell, on an atom, so that state might gain up to some tenths of an eV by relaxing.", "At a charge of −1 or above, the vacancy's holes can bond the anions around it in many ways. So further starting structures brought those anions together, or moved one towards the empty site. The most promising new structures, if any, were also relaxed in r²SCAN+rVV10, and count where it finds them clearly lower. A still lower one isn't ruled out. That near the valence-band top, and at so high a charge, (+3/+1) may not lie in the gap at all, given the error of the correction for the cell's size.", "At a charge of +3 it has in effect become Cl on Bi's site beside a vacancy of Cl. No barrier to that change was calculated, so a plain vacancy may persist, with other levels. Only the nearest neighbours are listed, so longer bonds may be left out."], "on_the_method": {"known_error": "This sort of defect wasn't checked systematically, but donors' levels deeper than 0.1 eV were 0.3 eV from measured ones on average, and anion vacancies' 0.5 eV."}}, "run_times": {"this_property": ["Our DFT code, r²SCAN single point, 2 runs (6 atoms): 3 s (72 k-points) and 6 s (384 k-points) on 4 vCPUs (AMD EPYC).", "Our DFT code, r²SCAN single point with band energies, 4 runs (6 atoms, 72 k-points): from 4 s (bands at 10 k-points) to 7 s (bands at 51 k-points) on 4 vCPUs (AMD EPYC), summing to 22 s.", "Our DFT code, HSE06 single point with band energies (6 atoms, 75 k-points, bands at 4 k-points): 16 s on 16 vCPUs (AMD EPYC).", "Our DFT code, r²SCAN single point with band energies (6 atoms, 216 k-points, bands at 4 k-points): 6 s on 4 vCPUs (AMD EPYC).", "Our DFT code, r²SCAN DFPT Γ-point phonons, permittivity and Born charges with their ground state (6 atoms, 72 k-points, further k-points of its own for the field's response): 26 s on 4 vCPUs (AMD EPYC).", "Our DFT code, r²SCAN DFPT Γ-point phonons with their ground state (6 atoms, 300 k-points): 18 s on 16 vCPUs (AMD EPYC).", "pydefect, finite-size charge corrections, 77 runs: 1 to 4 s each on 4 vCPUs (AMD EPYC), summing to 3.0 min.", "Its runs, timed or not, include those on the perfect crystal, and the semilocal search for the defect's structures."]}}